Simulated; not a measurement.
{"formula": "ZnMnIn2F6", "space_group": "Fm-3m", "property": "refractive index and optical absorption", "method": {"name": "r²SCAN+U by independent particles, moved to HSE06's gap, without excitons, local fields, phonons or spin–orbit coupling", "program": "dft", "known_error": "We have no test on magnets, and in our tests on 54 other crystals with direct gaps over 1.2 eV, it missed the refractive index measured below the gap by 3% on average."}, "notes": ["In a magnet one shift for all transitions is crude, and those within an ion's own shell, which colour many such crystals, are missing. Its magnetic order, with its orbitals, has less symmetry than the given structure, and so adds to any difference between polarisations. Domains, or warmth, would average that part out.", "Spin–orbit coupling, which is left out, may change the gap and this spectrum.", "The onsets share the error of HSE06's gap. We have no test on such magnets, and in our tests on 44 magnetic insulators of 3d metals HSE06 missed the measured gap by 0.7 eV on average.", "The remaining notes are on the crystal's structure and ground state.", "In our tests on five chlorides and bromides, the gap in r²SCAN with a U was up to 1.5 eV too narrow. We have tested no fluoride, whose gap may be several eV too narrow.", "r²SCAN+U can choose the wrong magnetic order, or give one to a crystal that really has none."], "caution": "Some of these results are doubtful; see the notes after them.", "values": {"refractive_index_at_long_wavelengths": 1.91, "electronic_permittivity": 3.63, "refractive_index_at_589_nm": 1.98, "abbe_number": 17, "onset_of_direct_absorption_at_1_per_μm_eV": 3.98, "onset_above_band_gap_eV": 0.27, "onset_of_direct_absorption_at_10_per_μm_eV": 4.15, "direct_absorption_at_589_nm_per_μm": 0, "efficiency_of_an_ideal_solar_cell_0.5_μm_thick_by_direct_absorption_percent": 0.0}, "structure": {"cell": {"a": 8.356}, "sites": [["Zn", "4a", 0, 0, 0], ["Mn", "4b", 0.5, 0.5, 0.5], ["In", "8c", 0.25, 0.25, 0.25], ["F", "24e", 0.2451, 0, 0]], "relaxed_in": "r²SCAN+U (U = 1.7 eV on Mn)", "starting_structure": "a calculated one from the Alexandria database"}, "ground_state": {"method": "r²SCAN+U", "program": "dft", "energy_above_hull_meV_per_atom": 62, "magnetic_order": "antiferromagnetic"}, "notes_on_the_results": {"notes": ["Every transition is moved up by 0.62 eV, which makes the least direct gap 3.71 eV, as in HSE06. That is also its band gap.", "The transition across r²SCAN+U's least direct gap is forbidden or nearly so: its Kane energy 2|p|²/m is under 0.01 eV. The first transition at that point whose mean Kane energy is 1 eV or more lies 0.27 eV higher.", "Some polarisation reaches 1 per μm at 3.97 eV, and at 4.05 eV all of them do, a spread of 0.08 eV.", "Up to 11 eV, the mean ε₂, smoothed, has peaks of 5.5 at 5.3 eV, 5.2 at 7.4 eV, 2.6 at 8.6 eV and 2.4 at 9.5 eV.", "The order of its spins splits polarisations that the given structure makes alike, so the spread of the onsets is unsure, and the birefringence may owe something to that order."]}, "run_times": {"this_property": ["HSE06 single point with band energies (20 atoms, 32 k-points, bands at 1 k-point, spin-polarised): 56 s on 16 vCPUs (AMD EPYC).", "r²SCAN+U single point with independent-particle optics, 2 runs (20 atoms, 216 k-points, spin-polarised): 38 s (1 k-point for the optics, 43 empty bands) and 13 min (72 empty bands) on 16 vCPUs (AMD EPYC).", "Together these used 3.9 vCPU-hours."]}}